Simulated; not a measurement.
{"formula": "CH3O4PZn", "space_group": "R-3", "property": "Bader charges", "method": {"name": "r²SCAN+rVV10, with Bader's analysis of the density", "program": "our DFT code", "known_error": "In our tests on over 100 crystals, our DFT code's and VASP's mean charges of an element differed by 0.01 e in the median, and by about 0.3 e at most, in perchlorates, where our DFT code's match a calculation with all the electrons."}, "notes": ["Sites are numbered by element in the order of the structure's list, and are given only where an element's atoms differ by 0.05 e or more.", "A Bader charge is not an oxidation state: in a salt it's usually smaller, and in an alloy it also counts how the atoms share the space.", "Our own script averages the atoms' charges, and gives any maximum of the density on a bond between two like atoms of a non-metal or metalloid to those atoms.", "The remaining notes are on the crystal's structure and ground state.", "The gap in r²SCAN+rVV10 is typically 20 to 30% too narrow, by our tests."], "values": {"mean_charges_e": {"Zn": 1.44, "H": 0.26, "C": -0.15, "P": 3.63, "O": -1.43}, "charges_of_unlike_sites_e": {"H1": 0.09, "H2": 0.06, "H3": 0.63, "O1": -1.52, "O2": -1.51, "O3": -1.16, "O4": -1.52}, "mean_basin_volumes_Å3": {"Zn": 8.8, "H": 4.5, "C": 9.5, "P": 3.5, "O": 14.2}}, "structure": {"cell": {"a": 15.887, "c": 7.664}, "sites": [["Zn", "18f", 0.011, 0.2726, 0.2123], ["H", "18f", 0.014, 0.8681, 0.2256], ["H", "18f", 0.0412, 0.9369, 0.6486], ["H", "18f", 0.1077, 0.8823, 0.9487], ["C", "18f", 0.0601, 0.1599, 0.727], ["P", "18f", 0.0658, 0.4949, 0.2576], ["O", "18f", 0.0017, 0.4625, 0.7077], ["O", "18f", 0.0155, 0.3897, 0.3266], ["O", "18f", 0.055, 0.8742, 0.8705], ["O", "18f", 0.072, 0.2358, 0.4031]], "relaxed_in": "r²SCAN+rVV10", "starting_structure": "a measured one from the Crystallography Open Database"}, "ground_state": {"method": "r²SCAN+rVV10", "program": "our DFT code", "energy_above_hull_meV_per_atom": 126, "magnetic_order": "none"}, "run_times": {"this_property": ["Our DFT code, r²SCAN+rVV10 single point with Bader charges (60 atoms, 80 k-points): 45 s on 16 vCPUs (AMD EPYC)."]}}